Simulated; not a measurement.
{"formula": "Y5CoAg4", "space_group": "P4/mmm", "property": "magnetic ground state among collinear orders", "method": {"name": "r²SCAN", "program": "dft", "known_error": "On metals of V to Ni other than oxides and halides in our tests, it told rightly whether a magnet has a net moment or is an antiferromagnet in 82 of 96, made strong magnets' net moments 14% too large on average, and gave moments to 13 of 22 that have no magnetic order. Its competing phases and elements may have used any of our builds. Put on one zero, their energies agreed within 0.13 meV per atom in nine of ten, but about one magnetic run in fifty ended in another state."}, "notes": ["The moments are spins alone, and a site's is that within a sphere whose radius is about 0.4 of its atom's shortest bond.", "A label such as Y3 counts that element's sites, in the structure's order.", "r²SCAN puts the magnetic metals Cr, Fe and Co too low in energy beside many of their compounds, so one that has been made can seem unstable, most of all where that element is among its competing phases.", "Plain r²SCAN's moments in the antiferromagnetic metals that we tested were about right where the measured ones are large, but 1 to 2 μB too high where those are about 2 μB or less. Plain r²SCAN also gives moments, small or large, to many metals that have no magnetic order."], "caution": "Some of these results are doubtful; see the notes after them.", "values": {"magnetic_order": "antiferromagnetic", "kind_of_order_is_decided_in_this_method": false, "net_moment_μB_per_formula_unit": 0.0, "site_moments_μB": {"Y3": [0.16, -0.16], "Co": [1.6, -1.6]}, "list_of_orders": [{"order": "parallel spins", "energy_meV_per_magnetic_atom": 0}, {"order": "the ground state's order (spins opposed in none of the Co–Co pairs at 3.55 Å, none at 5.03 Å and all at 18.22 Å)", "energy_meV_per_magnetic_atom": 1.1}, {"order": "spins opposed in 1/4 of the Co–Co pairs at 3.55 Å, half at 5.03 Å and none at 18.22 Å", "energy_meV_per_magnetic_atom": 59}, {"order": "spins opposed in half of the Co–Co pairs at 3.55 Å, all at 5.03 Å and all at 18.22 Å", "energy_meV_per_magnetic_atom": 97}, {"order": "spins opposed in all of the Co–Co pairs at 3.55 Å, none at 5.03 Å and none at 18.22 Å", "energy_meV_per_magnetic_atom": 187}]}, "structure": {"cell": {"a": 3.559, "c": 18.155}, "sites": [["Y", "1a", 0, 0, 0], ["Y", "2g", 0, 0, 0.2039], ["Y", "2g", 0, 0, 0.4101], ["Co", "1d", 0.5, 0.5, 0.5], ["Ag", "2h", 0.5, 0.5, 0.1016], ["Ag", "2h", 0.5, 0.5, 0.3067]], "relaxed_in": "r²SCAN", "starting_structure": "a calculated one from the Alexandria database"}, "ground_state": {"method": "r²SCAN", "program": "dft", "energy_above_hull_meV_per_atom": 5}, "notes_on_the_results": {"notes": ["By their coarse meshes of k-points, the list's energies can be several meV off.", "The magnetic order is undecided, since the lowest states are too close to rank with confidence. One of them has a net moment of 0.9 μB per formula unit, and the values are for another. Spins are parallel out to 17.79 Å, and opposed in 1/5 of the Co–Co pairs at 18.15 Å and in all at 18.50 Å. The spins form alternating (001) layers, 18.2 Å apart.", "This is the lowest state found from nine collinear starts. The list's distances and energies, per Co, are from rougher runs with fewer k-points, on the structure relaxed from parallel spins. With the two compared states relaxed and with the full k-points, this state lies 1.1 meV per Co below parallel spins. The list leaves out further states, from +101 up."]}}